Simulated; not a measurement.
{"material": "amorphous SiO₂/largely crystalline HfO₂ with an oxide layer of 75% Al and 25% Hg", "family": "dipole layers between amorphous silica and largely crystalline hafnia", "design": {"dopant": "Al", "codopant": "Hg", "share": 25}, "added_cations_1e14_per_cm2": {"Al": 5.44, "Hg": 1.81}, "method": "Learned potentials made this structure. NEP89 quenched the two films, and PET-MAD relaxed them, and then, with every mass set to 25 u, melted the middle of the stack at 5000 K, held it at 3200 K for 4.5 ps, cooled it to 1400 K in 9 ps and then to 100 K, and relaxed it. r²SCAN at 500 eV (PAW, Γ point, dipole correction) then relaxed it for up to 12 steps, towards 0.12 eV/Å. Atoms tagged 0 stayed where the potentials put them, and those tagged 2 moved as one body. The undoped stacks' and crystalline oxides' values were calculated beforehand in the DFT code, with the same PAW files. A threshold shift is the vacuum step of a blank, which is the same stack with a layer of HfO₂, less this stack's.", "check_against_measurements": "This method missed its check: for six elements, differences between mean shifts were 0.32 V off, where 0.25 was allowed and predicting no change gives 0.44. That supports a large change's direction, and not its size. The other quantities are unchecked. Measured with Al alone, in other stacks: +40 mV for each 10¹⁴/cm² (Suarez-Segovia et al., IEEE Electron Device Letters), and +0.12 V for 0.56 nm of its oxide (Zheng et al., IEEE Transactions on Electron Devices, 2022). No measured shift was compared for Hg.", "limits": "There is no silicon channel, gate metal or fixed charge, and the layer was put at the interface by hand. The potentials have no explicit long-range electrostatics. PET-MAD's energies favour large dipoles more than r²SCAN's do, so it probably exaggerates differences between layers. The slab's free faces can set its gap. The melt's height is fixed by an assumed volume for each oxide, which the added thickness mostly repeats.", "note": "This is one small glass. Its step scatters from glass to glass by 0.6 to 1.2 V, depending on the layer, so only the mean of many is a prediction. A state's shares are as the DFT code divides it among the atoms, and another division would give other shares.", "zero_of_the_shifts": "The blank only adds HfO₂ to HfO₂, which should shift nothing, yet its vacuum step lies 0.26 ± 0.05 V from that of the stack with no layer, for an unknown cause. So the zero of these shifts is unsure by about that much, and those from the blank were mostly more negative than the measured ones.", "threshold_shift_of_all_cells_V": {"mean": -0.363, "standard_error": 0.088, "cells": 101, "mean_from_the_stack_with_no_layer": -0.082}, "r2SCAN": {"vacuum_step_hafnia_less_silica_eV": -1.942, "slab_gap_eV": 2.569, "highest_filled_state_shares": {"Si": 0.02, "O": 0.95, "Hf": 0.02, "Al": 0.01, "Hg": 0.0}, "lowest_empty_state_shares": {"Si": 0.03, "O": 0.45, "Hf": 0.03, "Al": 0.01, "Hg": 0.48}, "threshold_shift_V": -0.08, "largest_force_left_eV_per_angstrom": 0.95, "dopants": {"Al": {"effective_coordination_number": 4.24, "oxygen_bond_angstrom": 1.8, "share_of_its_oxygens_on_Si": 0.39, "share_of_its_oxygens_on_Hf": 0.7}, "Hg": {"effective_coordination_number": 2.75, "oxygen_bond_angstrom": 2.118, "share_of_its_oxygens_on_Si": 0.67, "share_of_its_oxygens_on_Hf": 0.5}}, "Si_O_Si_bridges": 41, "oxygens_on_one_Si": 14, "O_O_bonds": 0}, "structure_from_the_learned_potentials": {"cell_angstrom": [10.5, 10.5, 29.0], "elements": "Si O Si O Si O Si Si O O O Si O Si O O O Si O O O O Si O Si O O O O Si O O O O O O Si Si Si Si Si O O O O O Si O O O O O O O O O Si O O O Si Si O O O Si O Si O O Si Si O O Hf Hf O O Hf O Hf O O O O Hf Hf O Hf O Hf O O Hf O O O O O Hf O Hf O O O O Hf O O O O Hf O O Hf O O Hf Hf O O Hf O Hf Hf O Hf O O O Hf O O O Hf O O O O O O Hf Hf O O O O Al O Al O O Al O O O Hg Hg Al Al O O Al", "tags": "0101000011111101111111011001100100101110100001111000001000010100110100101212211221211221122211122111212111112212111122111222121212212212221212221111111111111111111", "positions_angstrom": [[3.743, 9.258, 7.469], [4.119, 1.759, 11.248], [0.996, 9.025, 6.628], [2.38, 0.29, 16.105], [5.669, 6.847, 7.635], [3.729, 0.395, 7.683], [1.188, 6.043, 6.308], [9.689, 3.949, 6.077], [5.868, 1.277, 13.177], [5.648, 9.261, 13.923], [6.291, 4.211, 13.354], [8.688, 0.884, 9.419], [1.494, 7.35, 10.465], [1.231, 3.44, 10.838], [6.398, 7.084, 9.06], [4.92, 4.258, 11.013], [0.844, 3.256, 14.957], [5.912, 5.107, 12.042], [0.145, 4.338, 10.013], [8.628, 9.78, 9.618], [1.742, 9.646, 10.824], [0.822, 1.864, 11.084], [3.985, 4.706, 6.43], [10.129, 1.559, 13.376], [10.13, 2.198, 14.87], [5.349, 4.508, 5.504], [6.988, 3.467, 7.338], [8.857, 1.609, 10.853], [7.47, 2.195, 17.679], [10.188, 5.199, 8.743], [9.614, 4.097, 7.704], [9.804, 9.982, 11.881], [8.946, 6.193, 9.027], [3.477, 3.138, 6.668], [7.943, 0.074, 14.291], [4.702, 2.614, 8.75], [1.896, 8.299, 11.813], [6.689, 10.363, 13.328], [4.136, 3.052, 10.248], [4.295, 1.884, 7.365], [4.258, 1.56, 12.847], [2.595, 9.152, 6.32], [4.532, 5.652, 7.68], [8.241, 4.316, 5.372], [0.747, 9.041, 8.238], [2.596, 3.463, 9.954], [0.88, 6.997, 14.273], [7.161, 9.857, 11.861], [10.268, 5.835, 14.07], [8.18, 1.117, 6.333], [0.695, 7.567, 5.961], [9.844, 1.242, 8.343], [0.072, 10.287, 6.14], [0.232, 5.026, 5.491], [8.318, 7.698, 11.037], [2.716, 5.594, 5.905], [6.854, 4.629, 6.186], [5.634, 1.477, 6.553], [7.288, 1.22, 8.744], [3.462, 0.345, 13.536], [9.772, 1.103, 6.691], [10.09, 1.114, 11.848], [5.046, 8.304, 7.133], [3.22, 8.6, 8.862], [7.171, 5.429, 11.021], [7.685, 6.589, 10.014], [6.85, 6.189, 6.696], [1.726, 8.669, 9.498], [0.929, 5.877, 7.919], [10.278, 2.436, 5.893], [8.501, 9.293, 11.157], [7.044, 1.832, 7.248], [4.183, 8.262, 19.978], [3.004, 3.012, 21.616], [3.998, 10.262, 15.346], [1.755, 6.504, 23.202], [5.858, 4.758, 23.626], [3.918, 1.175, 19.881], [2.844, 9.832, 19.433], [0.608, 4.755, 23.628], [1.755, 3.006, 23.202], [4.668, 3.089, 18.16], [8.253, 3.006, 21.616], [6.795, 1.264, 19.803], [5.207, 1.37, 15.996], [9.667, 8.254, 22.098], [7.005, 3.006, 23.202], [6.743, 4.307, 16.366], [3.016, 3.062, 19.425], [0.611, 8.255, 23.622], [4.417, 8.258, 22.098], [5.532, 10.008, 21.812], [1.581, 4.616, 19.719], [5.368, 3.43, 14.914], [6.761, 6.73, 17.882], [0.61, 1.257, 23.625], [8.252, 6.509, 21.615], [10.285, 1.161, 16.129], [1.681, 8.006, 19.434], [2.929, 6.456, 16.091], [3.051, 4.76, 23.574], [2.76, 6.303, 19.427], [0.281, 6.503, 21.812], [7.019, 4.644, 19.273], [1.793, 2.184, 18.235], [1.117, 10.074, 18.404], [5.591, 8.303, 18.457], [6.977, 8.269, 19.886], [0.283, 3.007, 21.812], [3.002, 10.006, 21.614], [9.894, 6.644, 18.356], [9.668, 4.754, 22.099], [9.443, 4.764, 20.04], [4.22, 4.882, 19.881], [5.603, 1.236, 18.111], [0.863, 8.036, 13.038], [8.302, 1.26, 23.574], [1.754, 10.005, 23.199], [8.119, 10.072, 19.489], [9.392, 1.237, 19.944], [9.494, 8.423, 20.069], [9.668, 1.257, 22.098], [5.86, 1.256, 23.627], [7.004, 6.507, 23.201], [8.278, 2.925, 19.456], [3.052, 8.256, 23.572], [8.161, 6.488, 19.451], [3.052, 1.258, 23.567], [6.688, 9.938, 17.927], [8.299, 4.758, 23.57], [4.417, 4.758, 22.099], [9.204, 9.293, 17.844], [8.303, 8.257, 23.574], [8.252, 10.008, 21.617], [5.536, 4.985, 17.855], [5.531, 3.007, 21.814], [3.002, 6.507, 21.615], [5.86, 8.259, 23.625], [9.494, 3.816, 17.801], [0.279, 10.006, 21.812], [2.202, 5.879, 14.252], [4.42, 1.256, 22.096], [7.006, 10.007, 23.203], [5.531, 6.509, 21.811], [3.358, 8.176, 12.377], [1.785, 5.728, 17.628], [3.956, 8.034, 15.218], [0.091, 8.414, 18.625], [1.173, 7.616, 15.721], [1.173, 0.908, 17.178], [4.313, 4.863, 15.942], [1.415, 4.135, 12.241], [1.046, 4.53, 13.837], [5.41, 6.49, 12.713], [4.206, 9.886, 17.913], [4.18, 6.714, 17.874], [8.071, 6.932, 14.75], [8.597, 9.713, 15.957], [8.24, 3.394, 16.609], [0.183, 4.996, 18.542], [8.71, 2.948, 15.044], [3.909, 2.891, 13.708], [4.638, 7.852, 13.471]]}, "structure_after_r2SCAN": {"cell_angstrom": [10.5, 10.5, 29.0], "elements": "Si O Si O Si O Si Si O O O Si O Si O O O Si O O O O Si O Si O O O O Si O O O O O O Si Si Si Si Si O O O O O Si O O O O O O O O O Si O O O Si Si O O O Si O Si O O Si Si O O Hf Hf O O Hf O Hf O O O O Hf Hf O Hf O Hf O O Hf O O O O O Hf O Hf O O O O Hf O O O O Hf O O Hf O O Hf Hf O O Hf O Hf Hf O Hf O O O Hf O O O Hf O O O O O O Hf Hf O O O O Al O Al O O Al O O O Hg Hg Al Al O O Al", "tags": "0101000011111101111111011001100100101110100001111000001000010100110100101212211221211221122211122111212111112212111122111222121212212212221212221111111111111111111", "positions_angstrom": [[3.743, 9.258, 7.469], [4.07, 1.659, 11.108], [0.996, 9.025, 6.628], [2.444, 0.269, 15.836], [5.669, 6.847, 7.635], [3.729, 0.395, 7.683], [1.188, 6.043, 6.308], [9.689, 3.949, 6.077], [5.879, 1.246, 13.028], [5.727, 9.166, 13.788], [6.468, 4.082, 13.214], [8.686, 0.833, 9.388], [1.38, 7.371, 10.464], [1.183, 3.386, 10.768], [6.398, 7.084, 9.06], [4.881, 4.182, 11.025], [1.084, 3.179, 14.897], [5.936, 5.037, 11.923], [0.105, 4.33, 10.012], [8.626, 9.712, 9.515], [1.822, 9.633, 10.872], [0.828, 1.79, 10.903], [3.985, 4.706, 6.43], [10.447, 1.333, 13.266], [10.396, 2.1, 14.687], [5.349, 4.508, 5.504], [6.988, 3.467, 7.338], [8.866, 1.502, 10.859], [7.632, 1.973, 17.307], [10.188, 5.199, 8.743], [9.614, 4.097, 7.704], [9.81, 9.856, 11.777], [8.946, 6.193, 9.027], [3.477, 3.138, 6.668], [7.973, 0.057, 14.07], [4.702, 2.614, 8.75], [1.879, 8.251, 11.815], [6.694, 10.314, 13.154], [4.09, 3.012, 10.2], [4.295, 1.884, 7.365], [4.241, 1.417, 12.69], [2.595, 9.152, 6.32], [4.532, 5.652, 7.68], [8.241, 4.316, 5.372], [0.747, 9.041, 8.238], [2.578, 3.503, 9.948], [0.892, 7.044, 14.368], [7.121, 9.832, 11.675], [10.264, 5.812, 14.105], [8.18, 1.117, 6.333], [0.695, 7.567, 5.961], [9.844, 1.242, 8.343], [0.072, 10.287, 6.14], [0.232, 5.026, 5.491], [8.284, 7.627, 11.045], [2.716, 5.594, 5.905], [6.854, 4.629, 6.186], [5.634, 1.477, 6.553], [7.288, 1.22, 8.744], [3.536, 0.161, 13.364], [9.772, 1.103, 6.691], [10.176, 0.978, 11.732], [5.046, 8.304, 7.133], [3.22, 8.6, 8.862], [7.198, 5.314, 10.907], [7.679, 6.556, 9.967], [6.85, 6.189, 6.696], [1.728, 8.685, 9.506], [0.929, 5.877, 7.919], [10.278, 2.436, 5.893], [8.485, 9.228, 11.047], [7.044, 1.832, 7.248], [4.428, 8.035, 19.6], [3.292, 2.757, 21.224], [4.043, 10.057, 15.231], [2.043, 6.249, 22.81], [6.146, 4.504, 23.234], [4.208, 0.927, 19.452], [3.04, 9.564, 19.052], [0.897, 4.5, 23.237], [2.044, 2.751, 22.81], [4.889, 2.858, 17.754], [8.542, 2.751, 21.225], [7.071, 1.03, 19.469], [5.314, 1.164, 15.724], [9.955, 7.999, 21.706], [7.294, 2.752, 22.811], [6.957, 4.113, 15.986], [3.263, 2.83, 19.081], [0.899, 8.0, 23.231], [4.706, 8.003, 21.706], [5.821, 9.753, 21.421], [1.846, 4.399, 19.439], [5.408, 3.05, 14.804], [7.019, 6.48, 17.53], [0.899, 1.002, 23.233], [8.54, 6.255, 21.224], [10.353, 1.11, 15.979], [1.96, 7.734, 18.891], [3.207, 6.156, 15.9], [3.34, 4.505, 23.183], [2.996, 6.052, 19.14], [0.569, 6.248, 21.421], [7.28, 4.397, 18.945], [1.905, 2.009, 18.032], [1.3, 9.845, 18.072], [5.844, 8.063, 18.109], [7.239, 8.028, 19.516], [0.571, 2.752, 21.42], [3.29, 9.751, 21.223], [10.132, 6.323, 17.93], [9.956, 4.5, 21.707], [9.715, 4.497, 19.655], [4.514, 4.632, 19.487], [5.835, 0.996, 17.874], [0.884, 8.072, 13.125], [8.591, 1.005, 23.182], [2.042, 9.75, 22.808], [8.429, 9.786, 19.113], [9.667, 0.971, 19.522], [9.79, 8.128, 19.606], [9.956, 1.002, 21.707], [6.148, 1.002, 23.236], [7.292, 6.252, 22.809], [8.55, 2.649, 19.109], [3.341, 8.002, 23.181], [8.467, 6.272, 19.085], [3.34, 1.004, 23.176], [6.897, 9.719, 17.599], [8.588, 4.503, 23.179], [4.706, 4.503, 21.707], [9.394, 8.986, 17.404], [8.591, 8.002, 23.183], [8.54, 9.753, 21.225], [5.796, 4.755, 17.663], [5.82, 2.752, 21.422], [3.291, 6.252, 21.224], [6.149, 8.005, 23.233], [9.71, 3.545, 17.447], [0.567, 9.751, 21.421], [2.153, 5.899, 14.16], [4.708, 1.002, 21.705], [7.294, 9.752, 22.812], [5.82, 6.254, 21.419], [3.358, 7.913, 12.27], [2.021, 5.371, 17.288], [4.023, 7.861, 15.047], [0.376, 8.083, 17.989], [1.114, 7.579, 15.862], [1.256, 0.767, 16.986], [4.458, 4.614, 15.661], [1.262, 4.013, 12.22], [1.135, 4.481, 13.818], [5.594, 6.395, 12.7], [4.374, 9.598, 17.486], [4.437, 6.446, 17.588], [8.253, 5.112, 14.025], [8.77, 9.643, 15.627], [8.438, 3.14, 16.302], [0.44, 4.696, 18.201], [9.001, 2.977, 14.664], [3.954, 2.791, 13.534], [4.708, 7.765, 13.322]]}, "run_times": ["melt and quench of 2 cells with the learned potential PET-MAD, 64 runs (163 atoms): 2,232 to 5,127 s each on 4 vCPUs (AMD EPYC, Intel Xeon).", "r²SCAN relaxation, 123 runs (163 atoms): 96 to 1,731 s each on 16 vCPUs (AMD EPYC, Intel Xeon).", "HSE06 single point, 3 runs (163 atoms): 412 to 767 s each on 16 vCPUs (AMD EPYC, Intel Xeon)."]}